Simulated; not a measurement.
{"formula": "Sc4MnRu3", "space_group": "I4/mmm", "property": "Mössbauer parameters", "of": {"nucleus": "99Ru"}, "method": {"name": "r²SCAN", "program": "dft", "known_error": "In our tests its isomer shifts missed 11 measured ones by 0.06 mm/s on average, of a range of 1.9."}, "notes": ["The parameters are for atoms at rest. Velocities are for the γ ray of 89.4 keV. The coupling is eQVzz, for the excited level's tabulated quadrupole moment Q of +231 mb (Stone, IAEA, INDC(NDS)-0833, 2021). A site's number counts its element's sites in the structure's order.", "The hyperfine field rests on the calculated magnetic order, leaves out its orbital and dipolar parts, which can be as large, and isn't given as a value. In our tests on two oxides, with parallel spins, it was 0.9 and 2.9 times the measured one.", "The isomer shift is against Ru metal, from the density at the nucleus by a straight line that is fitted to the measured shifts of 11 sites. Four of those are complex ions, which we calculated in salts of our own choice. We haven't compared this nucleus's calculated couplings with measured ones.", "The gradients are those of the magnetic state, whose order, uneven filling of the orbitals or slight distortion can give a site a gradient or an asymmetry that the structure's symmetry forbids.", "The remaining notes are on the crystal's structure and ground state.", "r²SCAN can give a metal moments that are too large, or that the real one lacks, and can choose the wrong order."], "caution": "Some of these results are doubtful; see the notes after them.", "structure": {"cell": {"a": 4.56, "c": 12.983}, "sites": [["Sc", "8g", 0, 0.5, 0.1307], ["Mn", "2a", 0, 0, 0], ["Ru", "2b", 0, 0, 0.5], ["Ru", "4e", 0, 0, 0.2464]], "relaxed_in": "r²SCAN", "starting_structure": "a calculated one from the Alexandria database"}, "values": {"sites": {"Ru1": {"isomer_shift_mm_per_s": -0.12, "quadrupole_coupling_mm_per_s": 0.08, "Vzz_1e21_V_per_m2": 1.01, "asymmetry": 0.33, "Vzz_axis": "at 24° to its shortest bond (to Sc)", "contact_hyperfine_field_T": null}, "Ru2": {"isomer_shift_mm_per_s": -0.09, "quadrupole_coupling_mm_per_s": 0.03, "contact_hyperfine_field_T": null}}, "mean_isomer_shift_mm_per_s": -0.1}, "ground_state": {"method": "r²SCAN", "program": "dft", "energy_above_hull_meV_per_atom": 0, "magnetic_order": "antiferromagnetic"}, "notes_on_the_results": {"notes": ["At Ru1, a coarser mesh of k-points changes the quadrupole coupling by 0.01 mm/s.", "At Ru1 the calculation gives a contact hyperfine field of zero.", "At Ru2, a coarser mesh of k-points changes the quadrupole coupling by 0.01 mm/s.", "So its gradient, in 10²¹ V/m², isn't given as a value: Vzz = +0.38 at 46° to its shortest bond (to Sc) and η = 0.42.", "At Ru2 the calculation gives a contact hyperfine field of size 6.9 T.", "By Löwdin's projections, Ru1's d orbitals hold 7.65 electrons, and dxy + dx²−y² − (dxz + dyz)/2 − dz² is 0.00, with z along the axis of Vzz; Ru2's d orbitals hold 7.61 electrons, and dxy + dx²−y² − (dxz + dyz)/2 − dz² is −0.01, with z along the axis of Vzz. These counts move charge from anions to cations, so they compare only between sites with like neighbours, and to about 0.03 electron. A positive imbalance makes Vzz more positive, but uneven p orbitals, which aren't counted, often outweigh it."]}, "run_times": {"this_property": ["r²SCAN single point with electric field gradients, 2 runs (16 atoms, spin-polarised): 39 s (392 k-points) and 72 s (784 k-points) on 16 vCPUs (AMD EPYC).", "r²SCAN single point (16 atoms, 392 k-points, spin-polarised): 66 s on 16 vCPUs (AMD EPYC).", "Together these used 47 vCPU-minutes."]}}